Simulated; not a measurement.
{"formula": "YCoC2", "space_group": "Amm2", "property": "surface energy and work function", "of": {"face": "(1 0 0)", "termination": "half a plane of Y, with CoC2 at 1.79 Å beneath it as cut"}, "method": {"name": "r²SCAN on a slab", "program": "dft", "known_error": "In our r²SCAN tests, work functions were 0.2 eV too low on average and up to 0.7 (37 faces of 16 crystals), and five elements' mean surface energies within 21% of measurement; compounds' are untested."}, "notes": ["Those differ slightly, which adds to the error of any difference between the runs, and can by itself fail a check.", "The slab has no spin, so any moment that Co would take up at the face is left out.", "The surface stress is rough: in our test on one face of a metal, it went from 0.8 to 1.9 N/m with the mesh and the thickness.", "The cut leaves half of one plane on each side, and a face that ends in a whole plane can have very different values.", "The cut breaks 30.0 Y–C (2.63 to 2.65 Å) and 22.5 Y–Co (2.91 to 2.95 Å) bonds per nm², for the two new faces together.", "The slab is bare and stoichiometric. A learned potential (PET-OMat) chose its cut and starting positions, from which r²SCAN relaxed it. A reconstruction may have been missed, and no other thickness was tried.", "The remaining notes are on the crystal's structure and ground state.", "The crystal lies 5 meV per atom above another structure of this formula, one built by analogy with a form of SmCoC₂, in space group Cc.", "r²SCAN puts the magnetic metals Cr, Fe and Co too low in energy beside many of their compounds, so one that has been made can seem unstable, most of all where that element is among its competing phases."], "values": {"surface_energy_J_per_m2": 1.98, "work_function_eV": 2.28, "tensile_surface_stress_averaged_over_directions_N_per_m": 0.9, "outer_atoms_move_out_from_slab_middle_A": {"Y": -0.32}}, "structure": {"cell": {"a": 3.582, "b": 4.473, "c": 5.958}, "sites": [["Y", "2a", 0, 0, 0], ["Co", "2b", 0.5, 0, 0.3847], ["C", "4e", 0.5, 0.1538, 0.6932]], "relaxed_in": "r²SCAN", "starting_structure": "a calculated one from the Materials Project", "slab": {"atoms": 32, "thickness_A": 14.3, "surface_cell": {"a": 4.47, "b": 5.96, "gamma": 90.0}}}, "ground_state": {"method": "r²SCAN", "program": "dft", "energy_above_hull_meV_per_atom": 5, "magnetic_order": "none"}, "run_times": {"this_property": ["The learned potential PET-OMat, first guess at the structure, which DFT may not use (4 atoms): 11 s on 4 vCPUs (AMD EPYC).", "The learned potential PET-OMat, screening and relaxations of candidate slabs, 3 runs (at most 112 atoms): from 49 s (1 face) to 3.2 min (12 faces) on 16 vCPUs, summing to 4.9 min.", "r²SCAN relaxation in a fixed cell, 4 runs (cell with vacuum): from 33 s (16 atoms, 110 k-points, 6 steps) to 95 s (32 atoms, 60 k-points, 6 steps) on 16 vCPUs (AMD EPYC), summing to 4.6 min.", "r²SCAN single point (32 atoms, 130 k-points, cell with vacuum): 1.9 min on 16 vCPUs (AMD EPYC).", "r²SCAN single point, 5 runs: from 18 s (8 atoms, 2,470 k-points) to 77 s (24 atoms, 165 k-points, cell with vacuum) on 16 vCPUs (AMD EPYC), summing to 3.8 min.", "r²SCAN single point, 2 runs (4 atoms): 37 s (4,560 k-points) and 57 s (4,290 k-points) on 4 vCPUs (AMD EPYC).", "Together these used 4.2 vCPU-hours.", "These runs were for 4 cuts of its faces together."]}}